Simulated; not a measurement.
{"formula": "KBi3O4Cl2", "space_group": "Amm2", "property": "Bader charges", "method": {"name": "r²SCAN, with Bader's analysis of the density", "program": "our DFT code", "known_error": "In our tests on over 100 crystals, our DFT code's and VASP's mean charges of an element differed by 0.01 e in the median, and by about 0.3 e at most, in perchlorates, where our DFT code's match a calculation with all the electrons."}, "notes": ["A Bader charge is not an oxidation state: in a salt it's usually smaller, and in an alloy it also counts how the atoms share the space.", "Our own script averages the atoms' charges, and gives any maximum of the density on a bond between two like atoms of a non-metal or metalloid to those atoms.", "The values leave out spin–orbit coupling.", "The remaining notes are on the crystal's structure and ground state.", "With spin–orbit coupling a gap in r²SCAN is usually too narrow, so it needn't be nearer the real one than the gap without."], "structure": {"cell": {"a": 5.561, "b": 5.552, "c": 12.744}, "sites": [["K", "2a", 0, 0, 0], ["Bi", "2a", 0, 0, 0.2806], ["Bi", "2b", 0.5, 0, 0.4537], ["Bi", "2b", 0.5, 0, 0.7787], ["O", "8f", 0.2607, 0.2393, 0.3641], ["Cl", "2a", 0, 0, 0.633], ["Cl", "2b", 0.5, 0, 0.1209]], "relaxed_in": "r²SCAN", "starting_structure": "a calculated one, made by putting other elements into a structure from the Materials Project or the Crystallography Open Database and relaxing it with the learned potential PET-OMat"}, "values": {"mean_charges_e": {"K": 0.84, "Bi": 1.89, "O": -1.23, "Cl": -0.79}, "mean_basin_volumes_Å3": {"K": 17.8, "Bi": 20.7, "O": 13.9, "Cl": 30.6}}, "ground_state": {"method": "r²SCAN", "program": "our DFT code", "energy_above_hull_meV_per_atom": 9, "magnetic_order": "none"}, "notes_on_the_results": {"notes": ["The remaining notes are on the crystal's structure and ground state.", "The crystal lies 9 meV per atom above another structure of this formula, one built by analogy with a form of LiBi₃O₄Cl₂, in space group Cmcm.", "Without spin–orbit coupling, a wide gap in r²SCAN of an oxide of Bi is typically within about 10% of the measured edge of absorption."]}, "run_times": {"this_property": ["Our DFT code, r²SCAN single point with Bader charges (10 atoms, 200 k-points): 32 s on 4 vCPUs (Intel Xeon)."]}}